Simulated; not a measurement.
{"formula": "K2H2Se", "space_group": "C2/c", "property": "lattice thermal conductivity", "of": {"temperature_K": 300}, "method": {"name": "the phonons' Boltzmann equation by relaxation times, with three-phonon and isotope scattering, and wave-like tunnelling between branches, on forces from r²SCAN", "program": "The DFT code and phono3py 4.13, with our own scripts for the force constants", "known_error": "In our tests near 300 K, some in PBEsol, crystals that were too anharmonic for this method or had imaginary modes came out at 0.3 to 4 times the measured value."}, "notes": ["The crystal is taken as perfectly ordered, and any mixing of its elements on one kind of site, as in a solid solution, would usually lower the conductivity, and greatly if their masses differ widely.", "Hydrogen's zero-point motion is large, and its effect on the force constants is left out.", "Wavevectors q are in the reciprocal axes of the conventional cell.", "The remaining notes are on the crystal's structure and ground state.", "The gap in r²SCAN is typically 20 to 30% too narrow, by our tests."], "caution": "Some of these results are doubtful; see the notes after them.", "structure": {"cell": {"a": 9.573, "b": 5.412, "c": 9.428, "beta": 110.88}, "sites": [["K", "8f", 0.1267, 0.2337, 0.127], ["H", "8f", 0.2216, 0.2986, 0.4805], ["Se", "4e", 0, 0.7276, 0.25]], "relaxed_in": "r²SCAN", "starting_structure": "a calculated one from the Alexandria database"}, "values": {"conductivity_W_per_m_K": null}, "ground_state": {"method": "r²SCAN", "program": "dft", "energy_above_hull_meV_per_atom": 0, "magnetic_order": "none"}, "notes_on_the_results": {"notes": ["The conductivity isn't settled, since the fitted force constants give imaginary phonons, among them one of 19i cm⁻¹ at q = (1/2, 0, 0) (in the Brillouin zone of C2/c), with 98% of its kinetic energy on H, so the crystal may be unstable at 0 K in this method, though the error from the fit or the k-points can be as large in a soft mode.", "With the imaginary modes simply left out, phono3py gives 76 W/(m K) at 300 K, as a mean over directions, with principal values from 0.14 to 120. That is by relaxation times and tunnelling, and without four-phonon scattering. It may be far off, and counts as no value. In our test in DFT, five real crystals with modes of up to 110i cm⁻¹ came out at 0.3 to 1.9 times their measured conductivities.", "Its harmonic spectrum, by frozen waves, leaves it unsettled whether any mode is imaginary. The lowest came out at 9i cm⁻¹ at the zone-boundary point q = (1, 0, 0)."]}, "run_times": {"this_property": ["Drawing of randomly displaced supercells: 1 s on 4 vCPUs (AMD EPYC).", "r²SCAN single point, 92 runs: from 6 s (40 atoms, 2×2×2 k-mesh) to 38 s (50 atoms, 18 k-points) on 16 vCPUs (Intel Xeon), summing to 23 min.", "r²SCAN single point, 54 runs: from 13 s (40 atoms, 6 k-points) to 31 s (30 atoms, 12 k-points) on 4 vCPUs (Intel Xeon), summing to 20 min.", "r²SCAN DFPT permittivity and Born charges with their ground state (10 atoms, 50 k-points, further k-points of its own for the field's response): 15 s on 16 vCPUs (Intel Xeon).", "phono3py, harmonic phonons, after a fit of force constants to given forces (10 atoms, 1,078 q-points): 67 s on 16 vCPUs (AMD EPYC).", "phono3py, phonon Boltzmann transport by relaxation times with three-phonon scattering, after a fit of force constants to given forces (10 atoms, 1,078 q-points): 4.9 min on 16 vCPUs (AMD EPYC).", "Together these used 9.2 vCPU-hours."]}}